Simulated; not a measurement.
{"series": "Wet etching of HfF₃–NH₂, with 3 further water molecules", "what_changes": "the etchant", "about": "These values are gathered from the members' own records, and the series may have further members that aren't given here. A pair of members is compared in the methods that have both. The methods disagree on it if two put it in opposite orders, each by more than any stated margin, and it's otherwise too close to tell if one is within that margin. Signs are counted likewise. A percentage is null where the mean size is within the margin. Agreement between methods doesn't show that they're right.", "quantities": [{"quantity": "the free-energy barrier at 25 °C, in kJ/mol, as the largest rise from the separate reactants, their complex or an intermediate", "methods_and_checks": ["Each cluster is a free molecule, whose name gives the bond that breaks after a dash, or as atoms 1 and 2 of its SMILES, and one step's rate isn't a film's etch rate. The functionals' values are def2-TZVPD single points by PySCF 2.15.1, in SMD water unless another continuum is named, on B3LYP-D4's structures, which a learned potential proposed, and with B3LYP-D4's vibrations. Any CCSD(T) is Psi4 1.11's DLPNO, with MP2's correction to the basis limit and ωB97M-V's solvation. The separate reactants are the cluster alone, and the etchant with its waters, each at 1 mol/L but for water, which is pure. Every method's barrier is along the path whose top is the lowest found by ωB97M-V, though it may start from a minimum beside that path, and every method's highest free energy is on that same path, which needn't be the lowest by the other methods. These calculations missed their check against measurements. ωB97M-V's barriers are 13 kJ/mol (17%) off on average for molecules in water, and order 49 of 53 clearly different pairs rightly, but its differences are about as far off as the measured ones are large. Against films' etch rates it's 27 kJ/mol (30%) off for Si, Ge and their compounds, and 44 (54%) too low for metals' oxides. It orders only 24 of 35 clear pairs of films rightly, and wrongly makes nitride faster than silica in dilute HF, and Ge slower than Si in H₂O₂.", "A metal starts with at most four neighbours here, fewer than it has in many solids, and so may react far more easily than its film. Its levels include its uptake of water, which is taken to be fast, so they aren't like for like with a nonmetal's. It can take up only the case's own few waters, which it shares with any second metal, so it may still have too few.", {"for": ["OH⁻", "H₃O⁺ (hydrolysis)"], "about": "Water's own path also runs in such a bath, so a barrier above water's doesn't mean that this etchant slows the step."}, {"for": ["HF with H₃O⁺", "HCl"], "about": "The etchant's parts start together, and the cost of bringing them together from a dilute bath is left out."}], "members": [{"member": "water", "note": "Hydrolysis.", "ωB97M-V": 42.2, "PBE0-D3(BJ)": 49.9, "r²SCAN-D4": 44.0, "LC-ωPBE-D3(BJ)": 49.5, "CCSD(T)": 45.9, "ωB97M-V in C-PCM": 43.0}, {"member": "OH⁻", "note": "Hydrolysis.", "ωB97M-V": 49.4, "PBE0-D3(BJ)": 54.9, "r²SCAN-D4": 47.4, "LC-ωPBE-D3(BJ)": 56.3, "CCSD(T)": 55.8, "ωB97M-V in C-PCM": 52.3}, {"member": "H₃O⁺ (hydrolysis)", "note": "Hydrolysis.", "ωB97M-V": 43.3, "PBE0-D3(BJ)": 51.2, "r²SCAN-D4": 45.4, "LC-ωPBE-D3(BJ)": 48.3, "CCSD(T)": 47.9, "ωB97M-V in C-PCM": 37.6}, {"member": "HF", "note": "Binding first.", "ωB97M-V": 43.2, "PBE0-D3(BJ)": 52.6, "r²SCAN-D4": 46.0, "LC-ωPBE-D3(BJ)": 52.4, "CCSD(T)": 46.9, "ωB97M-V in C-PCM": 43.7}, {"member": "F⁻", "note": "Binding first.", "ωB97M-V": 48.9, "PBE0-D3(BJ)": 56.0, "r²SCAN-D4": 49.1, "LC-ωPBE-D3(BJ)": 56.6, "CCSD(T)": 54.3, "ωB97M-V in C-PCM": 50.1}, {"member": "HF₂⁻", "note": "Binding first.", "ωB97M-V": 45.1, "PBE0-D3(BJ)": 50.7, "r²SCAN-D4": 44.6, "LC-ωPBE-D3(BJ)": 50.4, "CCSD(T)": 52.8, "ωB97M-V in C-PCM": 39.1}, {"member": "HF with H₃O⁺", "note": "Binding first. Its zero leaves out the coming together of HF and H₃O⁺ from a dilute bath, whose free energy is +21 kJ/mol by ωB97M-V at 1 mol/L, from three waters round each.", "ωB97M-V": 47.0, "PBE0-D3(BJ)": 54.1, "r²SCAN-D4": 45.6, "LC-ωPBE-D3(BJ)": 52.4, "ωB97M-V in C-PCM": 55.4}, {"member": "H₃PO₄", "note": "Binding first.", "ωB97M-V": 48.5, "PBE0-D3(BJ)": 55.5, "r²SCAN-D4": 49.5, "LC-ωPBE-D3(BJ)": 55.6, "ωB97M-V in C-PCM": 48.5}, {"member": "HCl", "note": "Binding first. Its zero leaves out the coming together of Cl⁻ and H₃O⁺ from a dilute bath, whose free energy is +22 kJ/mol by ωB97M-V at 1 mol/L, from three waters round each.", "ωB97M-V": 41.2, "PBE0-D3(BJ)": 50.3, "r²SCAN-D4": 44.9, "LC-ωPBE-D3(BJ)": 47.6, "CCSD(T)": 44.9, "ωB97M-V in C-PCM": 39.1}, {"member": "H₂O₂, keeping its O–O bond", "note": "Binding first.", "ωB97M-V": 42.3, "PBE0-D3(BJ)": 51.6, "r²SCAN-D4": 44.9, "LC-ωPBE-D3(BJ)": 49.9, "ωB97M-V in C-PCM": 43.2}], "agreement": {"margin": 4.0, "all methods": {"on_each_member's_sign": {"agree": 10, "disagree": 0}, "on_each_pair's_order": {"agree": 6, "disagree": 2, "too_close_to_tell": 37}}, "PBE0-D3(BJ) against ωB97M-V": {"on_each_member's_sign": {"agree": 10, "disagree": 0}, "on_each_pair's_order": {"agree": 11, "disagree": 0, "too_close_to_tell": 34}, "mean_difference": 7.57, "mean_absolute_difference_as_percent_of_the_mean_size": 16.8, "mean_absolute_difference_in_changes_between_members_as_percent_of_their_mean_size": null}, "r²SCAN-D4 against ωB97M-V": {"on_each_member's_sign": {"agree": 10, "disagree": 0}, "on_each_pair's_order": {"agree": 7, "disagree": 0, "too_close_to_tell": 38}, "mean_difference": 1.03, "mean_absolute_difference_as_percent_of_the_mean_size": 4.0, "mean_absolute_difference_in_changes_between_members_as_percent_of_their_mean_size": null}, "LC-ωPBE-D3(BJ) against ωB97M-V": {"on_each_member's_sign": {"agree": 10, "disagree": 0}, "on_each_pair's_order": {"agree": 15, "disagree": 0, "too_close_to_tell": 30}, "mean_difference": 6.79, "mean_absolute_difference_as_percent_of_the_mean_size": 15.1, "mean_absolute_difference_in_changes_between_members_as_percent_of_their_mean_size": null}, "ωB97M-V in C-PCM against ωB97M-V": {"on_each_member's_sign": {"agree": 10, "disagree": 0}, "on_each_pair's_order": {"agree": 19, "disagree": 0, "too_close_to_tell": 26}, "mean_difference": 0.09, "mean_absolute_difference_as_percent_of_the_mean_size": 6.3, "mean_absolute_difference_in_changes_between_members_as_percent_of_their_mean_size": null}, "CCSD(T) against ωB97M-V": {"on_each_member's_sign": {"agree": 7, "disagree": 0}, "on_each_pair's_order": {"agree": 8, "disagree": 0, "too_close_to_tell": 13}, "mean_difference": 5.03, "mean_absolute_difference_as_percent_of_the_mean_size": 11.2, "mean_absolute_difference_in_changes_between_members_as_percent_of_their_mean_size": null}}}, {"quantity": "the path's highest free energy above the separate reactants at 25 °C, in kJ/mol", "methods_and_checks": ["Each cluster is a free molecule, whose name gives the bond that breaks after a dash, or as atoms 1 and 2 of its SMILES, and one step's rate isn't a film's etch rate. The functionals' values are def2-TZVPD single points by PySCF 2.15.1, in SMD water unless another continuum is named, on B3LYP-D4's structures, which a learned potential proposed, and with B3LYP-D4's vibrations. Any CCSD(T) is Psi4 1.11's DLPNO, with MP2's correction to the basis limit and ωB97M-V's solvation. The separate reactants are the cluster alone, and the etchant with its waters, each at 1 mol/L but for water, which is pure. Every method's barrier is along the path whose top is the lowest found by ωB97M-V, though it may start from a minimum beside that path, and every method's highest free energy is on that same path, which needn't be the lowest by the other methods. These calculations missed their check against measurements. ωB97M-V's barriers are 13 kJ/mol (17%) off on average for molecules in water, and order 49 of 53 clearly different pairs rightly, but its differences are about as far off as the measured ones are large. Against films' etch rates it's 27 kJ/mol (30%) off for Si, Ge and their compounds, and 44 (54%) too low for metals' oxides. It orders only 24 of 35 clear pairs of films rightly, and wrongly makes nitride faster than silica in dilute HF, and Ge slower than Si in H₂O₂.", "A metal starts with at most four neighbours here, fewer than it has in many solids, and so may react far more easily than its film. Its levels include its uptake of water, which is taken to be fast, so they aren't like for like with a nonmetal's. It can take up only the case's own few waters, which it shares with any second metal, so it may still have too few.", {"for": ["OH⁻", "H₃O⁺ (hydrolysis)"], "about": "Water's own path also runs in such a bath, so a barrier above water's doesn't mean that this etchant slows the step."}, {"for": ["HF with H₃O⁺", "HCl"], "about": "The etchant's parts start together, and the cost of bringing them together from a dilute bath is left out."}], "members": [{"member": "water", "ωB97M-V": -115.3, "PBE0-D3(BJ)": -92.2, "r²SCAN-D4": -112.0, "LC-ωPBE-D3(BJ)": -107.9, "CCSD(T)": -110.4, "ωB97M-V in C-PCM": -144.7}, {"member": "OH⁻", "ωB97M-V": -154.9, "PBE0-D3(BJ)": -128.4, "r²SCAN-D4": -148.7, "LC-ωPBE-D3(BJ)": -142.5, "CCSD(T)": -150.0, "ωB97M-V in C-PCM": -196.0}, {"member": "H₃O⁺ (hydrolysis)", "ωB97M-V": -125.5, "PBE0-D3(BJ)": -91.1, "r²SCAN-D4": -116.0, "LC-ωPBE-D3(BJ)": -111.5, "CCSD(T)": -120.0, "ωB97M-V in C-PCM": -158.2}, {"member": "HF", "ωB97M-V": -116.6, "PBE0-D3(BJ)": -93.5, "r²SCAN-D4": -113.6, "LC-ωPBE-D3(BJ)": -109.4, "CCSD(T)": -113.3, "ωB97M-V in C-PCM": -144.8}, {"member": "F⁻", "ωB97M-V": -115.7, "PBE0-D3(BJ)": -97.3, "r²SCAN-D4": -117.7, "LC-ωPBE-D3(BJ)": -108.5, "CCSD(T)": -110.4, "ωB97M-V in C-PCM": -158.2}, {"member": "HF₂⁻", "ωB97M-V": -119.0, "PBE0-D3(BJ)": -100.0, "r²SCAN-D4": -124.2, "LC-ωPBE-D3(BJ)": -110.1, "CCSD(T)": -110.3, "ωB97M-V in C-PCM": -157.8}, {"member": "HF with H₃O⁺", "ωB97M-V": -148.2, "PBE0-D3(BJ)": -120.8, "r²SCAN-D4": -141.9, "LC-ωPBE-D3(BJ)": -138.9, "ωB97M-V in C-PCM": -167.4}, {"member": "H₃PO₄", "ωB97M-V": -141.1, "PBE0-D3(BJ)": -112.1, "r²SCAN-D4": -136.3, "LC-ωPBE-D3(BJ)": -131.7, "ωB97M-V in C-PCM": -164.1}, {"member": "HCl", "ωB97M-V": -139.9, "PBE0-D3(BJ)": -112.9, "r²SCAN-D4": -127.1, "LC-ωPBE-D3(BJ)": -133.2, "CCSD(T)": -140.5, "ωB97M-V in C-PCM": -176.5}, {"member": "H₂O₂, keeping its O–O bond", "ωB97M-V": -121.4, "PBE0-D3(BJ)": -96.9, "r²SCAN-D4": -125.5, "LC-ωPBE-D3(BJ)": -110.2, "ωB97M-V in C-PCM": -150.4}], "agreement": {"margin": 4.0, "all methods": {"on_each_member's_sign": {"agree": 10, "disagree": 0}, "on_each_pair's_order": {"agree": 24, "disagree": 6, "too_close_to_tell": 15}}, "PBE0-D3(BJ) against ωB97M-V": {"on_each_member's_sign": {"agree": 10, "disagree": 0}, "on_each_pair's_order": {"agree": 30, "disagree": 3, "too_close_to_tell": 12}, "mean_difference": 25.2, "mean_absolute_difference_as_percent_of_the_mean_size": 19.5, "mean_absolute_difference_in_changes_between_members_as_percent_of_their_mean_size": 32.2}, "r²SCAN-D4 against ωB97M-V": {"on_each_member's_sign": {"agree": 10, "disagree": 0}, "on_each_pair's_order": {"agree": 30, "disagree": 2, "too_close_to_tell": 13}, "mean_difference": 3.46, "mean_absolute_difference_as_percent_of_the_mean_size": 4.4, "mean_absolute_difference_in_changes_between_members_as_percent_of_their_mean_size": 40.1}, "LC-ωPBE-D3(BJ) against ωB97M-V": {"on_each_member's_sign": {"agree": 10, "disagree": 0}, "on_each_pair's_order": {"agree": 28, "disagree": 0, "too_close_to_tell": 17}, "mean_difference": 9.37, "mean_absolute_difference_as_percent_of_the_mean_size": 7.2, "mean_absolute_difference_in_changes_between_members_as_percent_of_their_mean_size": 16.6}, "ωB97M-V in C-PCM against ωB97M-V": {"on_each_member's_sign": {"agree": 10, "disagree": 0}, "on_each_pair's_order": {"agree": 32, "disagree": 2, "too_close_to_tell": 11}, "mean_difference": -32.0, "mean_absolute_difference_as_percent_of_the_mean_size": 24.7, "mean_absolute_difference_in_changes_between_members_as_percent_of_their_mean_size": 53.7}, "CCSD(T) against ωB97M-V": {"on_each_member's_sign": {"agree": 7, "disagree": 0}, "on_each_pair's_order": {"agree": 15, "disagree": 0, "too_close_to_tell": 6}, "mean_difference": 4.57, "mean_absolute_difference_as_percent_of_the_mean_size": 3.7, "mean_absolute_difference_in_changes_between_members_as_percent_of_their_mean_size": 18.6}}}, {"quantity": "the free energy of the whole reaction with the neutral reagent, between separate molecules with no explicit water at 25 °C, in kJ/mol", "methods_and_checks": ["Each cluster is a free molecule, whose name gives the bond that breaks after a dash, or as atoms 1 and 2 of its SMILES, and one step's rate isn't a film's etch rate. The functionals' values are def2-TZVPD single points by PySCF 2.15.1, in SMD water unless another continuum is named, on B3LYP-D4's structures, which a learned potential proposed, and with B3LYP-D4's vibrations. Any CCSD(T) is Psi4 1.11's DLPNO, with MP2's correction to the basis limit and ωB97M-V's solvation. The separate reactants are the cluster alone, and the etchant with its waters, each at 1 mol/L but for water, which is pure.", "Against eight measured equilibria, ωB97M-V's net reactions are 28 kJ/mol (109%) too favourable for the four in which HF replaces a borate's OH, and 6 (47%) off on average for the rest.", {"for": ["HF"], "about": "Against the NBS tables (Wagman et al., J. Phys. Chem. Ref. Data 11, Suppl. 2, 1982), ωB97M-V in SMD hydrates a lone HF 14 kJ/mol (43%) too weakly, and a water 4 kJ/mol (16%) too strongly, which by itself makes the side with HF too high."}], "members": [{"member": "water", "ωB97M-V": -72.1, "PBE0-D3(BJ)": -69.2, "r²SCAN-D4": -73.9, "LC-ωPBE-D3(BJ)": -72.7, "CCSD(T)": -73.7, "ωB97M-V in C-PCM": -69.7}, {"member": "HF", "ωB97M-V": -113.7, "PBE0-D3(BJ)": -109.7, "r²SCAN-D4": -117.9, "LC-ωPBE-D3(BJ)": -116.7, "CCSD(T)": -114.9, "ωB97M-V in C-PCM": -102.1}, {"member": "H₃PO₄", "ωB97M-V": -80.7, "PBE0-D3(BJ)": -78.2, "r²SCAN-D4": -79.7, "LC-ωPBE-D3(BJ)": -84.5, "CCSD(T)": -84.9, "ωB97M-V in C-PCM": -65.0}, {"member": "HCl", "ωB97M-V": -85.4, "PBE0-D3(BJ)": -86.6, "r²SCAN-D4": -89.7, "LC-ωPBE-D3(BJ)": -84.2, "CCSD(T)": -86.8, "ωB97M-V in C-PCM": -82.4}, {"member": "H₂O₂, keeping its O–O bond", "ωB97M-V": -71.0, "PBE0-D3(BJ)": -65.5, "r²SCAN-D4": -78.3, "LC-ωPBE-D3(BJ)": -67.2, "CCSD(T)": -78.4, "ωB97M-V in C-PCM": -70.3}], "agreement": {"margin": 4.0, "all methods": {"on_each_member's_sign": {"agree": 5, "disagree": 0}, "on_each_pair's_order": {"agree": 6, "disagree": 3, "too_close_to_tell": 1}}, "PBE0-D3(BJ) against ωB97M-V": {"on_each_member's_sign": {"agree": 5, "disagree": 0}, "on_each_pair's_order": {"agree": 9, "disagree": 0, "too_close_to_tell": 1}, "mean_difference": 2.74, "mean_absolute_difference_as_percent_of_the_mean_size": 3.8, "mean_absolute_difference_in_changes_between_members_as_percent_of_their_mean_size": 15.1}, "r²SCAN-D4 against ωB97M-V": {"on_each_member's_sign": {"agree": 5, "disagree": 0}, "on_each_pair's_order": {"agree": 8, "disagree": 0, "too_close_to_tell": 2}, "mean_difference": -3.32, "mean_absolute_difference_as_percent_of_the_mean_size": 4.4, "mean_absolute_difference_in_changes_between_members_as_percent_of_their_mean_size": 19.4}, "LC-ωPBE-D3(BJ) against ωB97M-V": {"on_each_member's_sign": {"agree": 5, "disagree": 0}, "on_each_pair's_order": {"agree": 8, "disagree": 0, "too_close_to_tell": 2}, "mean_difference": -0.48, "mean_absolute_difference_as_percent_of_the_mean_size": 2.9, "mean_absolute_difference_in_changes_between_members_as_percent_of_their_mean_size": 19.7}, "CCSD(T) against ωB97M-V": {"on_each_member's_sign": {"agree": 5, "disagree": 0}, "on_each_pair's_order": {"agree": 8, "disagree": 0, "too_close_to_tell": 2}, "mean_difference": -3.16, "mean_absolute_difference_as_percent_of_the_mean_size": 3.7, "mean_absolute_difference_in_changes_between_members_as_percent_of_their_mean_size": 15.4}, "ωB97M-V in C-PCM against ωB97M-V": {"on_each_member's_sign": {"agree": 5, "disagree": 0}, "on_each_pair's_order": {"agree": 7, "disagree": 2, "too_close_to_tell": 1}, "mean_difference": 6.68, "mean_absolute_difference_as_percent_of_the_mean_size": 7.9, "mean_absolute_difference_in_changes_between_members_as_percent_of_their_mean_size": 39.7}}}]}